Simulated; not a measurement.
{"formula": "Sr5Pd2Au", "space_group": "I4/mcm", "property": "electric field gradients and quadrupole couplings", "method": {"name": "r²SCAN", "program": "our DFT code", "known_error": "These runs use's own PAW data, which differ from the ground state's."}, "notes": ["The gradients are for atoms at rest. Vzz is the tensor's principal value of largest size. A coupling is the size of eQVzz/h, for the isotope's tabulated quadrupole moment Q (Stone, IAEA, INDC(NDS)-0833, 2021). A site's number counts its element's sites in the structure's order.", "Spin–orbit coupling is left out, which can move the gradients at and beside Au. In our tests it moved some heavy elements' by next to nothing, and Bi's in Bi₂Se₃ by over half."], "caution": "Some of these results are doubtful; see the notes after them.", "structure": {"cell": {"a": 8.14, "c": 15.428}, "sites": [["Sr", "4c", 0, 0, 0], ["Sr", "16l", 0.1716, 0.6716, 0.1388], ["Pd", "8h", 0.3791, 0.8791, 0], ["Au", "4a", 0, 0, 0.25]], "relaxed_in": "r²SCAN", "starting_structure": "a calculated one from the Alexandria database"}, "values": {"sites": {"Sr1": {"Vzz_1e21_V_per_m2": 4.39, "asymmetry": 0.0, "isotope": "87Sr", "quadrupole_coupling_size_MHz": 32.4, "highest_NQR_line_MHz": 5.4}, "Sr2": {"Vzz_1e21_V_per_m2": -0.92, "asymmetry": 0.51, "isotope": "87Sr", "quadrupole_coupling_size_MHz": 6.77, "highest_NQR_line_MHz": 1.1}, "Pd": {"Vzz_1e21_V_per_m2": -7.17, "asymmetry": 0.23, "isotope": "105Pd", "quadrupole_coupling_size_MHz": 114, "highest_NQR_line_MHz": 34.0}, "Au": {"Vzz_1e21_V_per_m2": -16.2, "asymmetry": 0.0, "Vzz_axis": "along c (towards a neighbouring Sr)", "isotope": "197Au", "quadrupole_coupling_size_MHz": 215, "highest_NQR_line_MHz": 107}}}, "ground_state": {"method": "r²SCAN", "program": "our DFT code", "energy_above_hull_meV_per_atom": 10, "magnetic_order": "none"}, "notes_on_the_results": {"notes": ["By Löwdin's projections in our DFT code, Au's d orbitals hold 9.71 electrons, and dxy + dx²−y² − (dxz + dyz)/2 − dz² is 0.00, with z along the axis of Vzz. These counts move charge from anions to cations, so they compare only between sites with like neighbours, and to about 0.03 electron. A positive imbalance makes Vzz more positive, but uneven p orbitals, which aren't counted, often outweigh it.", "The gradient at Pd is what is left of large parts that cancel. In our repeats of gradients over 0.3 × 10²¹ V/m² that passed our other checks, our DFT code's and VASP's sizes differed by over a quarter at 3 of 36 sites of Pd.", "The gradient at Au is less sure than the known error says. Those of linear gold(I) were 11 to 38% too small, and those of square-planar gold(III) up to 1.9 mm/s off, most of all where the measured one is near zero.", "At Sr1, Sr2 and Pd, a coarser mesh of k-points may change the gradient by up to a quarter, or by 0.04 × 10²¹ V/m² where it is small."]}, "run_times": {"this_property": ["Our DFT code, r²SCAN single point with electric field gradients (16 atoms, 432 k-points): 2.7 min on 4 vCPUs (Intel Xeon).", "Our DFT code, r²SCAN single point with electric field gradients on a coarser k-mesh as a check (16 atoms, 200 k-points): 64 s on 4 vCPUs (Intel Xeon).", "Our DFT code, r²SCAN single point (16 atoms, 200 k-points): 14 s on 16 vCPUs (AMD EPYC).", "Together these used 19 vCPU-minutes."]}}